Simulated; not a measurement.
{"material": "amorphous Sc₀.₈Ta₀.₂O₁.₇ on InAs", "family": "amorphous insulators on silicon, germanium and other cubic channels", "design": {"channel": "InAs", "host": "Sc", "guest": "Ta", "share": 0.2, "nitrogen": 0}, "what": "one periodic stack of amorphous Sc₀.₈Ta₀.₂O₁.₇ and InAs(001), with two interfaces", "formula": "In48Sc48Ta12As40O114", "method": "A stack is periodic, with two abrupt interfaces on InAs(001), and has no native oxide, interlayer, hydrogen or fixed charge. Both of the channel's faces end in In. The insulator has just enough extra anions to take the electrons of the faces' cut bonds. The insulator was melted and quenched between the faces by the learned potential PET-MAD, with every mass set to 25 u, under restraints that keep the channel whole, its back bonds free of anions, the anions apart and the film unpolarised. Then r²SCAN relaxed it for up to about eight steps at one k-point, with the channel's inner planes held, and lined up the two sides by the potentials at their atoms. The insulator's edges are medians over 5 cells of the glass alone, which PET-MAD quenched and r²SCAN relaxed. They are from PBE0 with 1/ε∞ of exact exchange, in one snapshot of PET-MAD's zero-point and 300 K vibrations. The channel's edges are HSE06's at r²SCAN's lattice, with the valence edge raised as spin–orbit coupling raises r²SCAN's. The code is our DFT code, but for the channel's lattice and spin–orbit shift and the glass's ε∞, which are VASP's.", "check_against_measurements": {"summary": "This method failed its check, against internal photoemission from one group on 12 channels and photoemission from seven groups on silicon. Between channels, a change in the insulator's conduction edge over the channel's valence edge was 0.68 eV off (root mean square), where 0.5 was allowed and predicting no change gives 0.70. A change of insulator was 0.69 eV off for electrons, against 0.64, and 0.87 for holes, against 0.92. Without silica, both were about twice as far off as predicting no change. Against internal photoemission, the conduction edges of insulators other than silica lay 0.5 eV too low on silicon, on average, and 0.5 eV too high on germanium. Barriers for holes were 0.7 eV too high on average, and Al₂O₃'s and HfO₂'s on silicon 0.9 to 2.3 eV too high. Nine of the alloy channels weren't compared, SiGe among them. The channel's gap, which the barrier for electrons subtracts, is unchecked, as are the density, the permittivity and the bonds.", "properties": {}}, "caveats": ["The potential feels no long-range field, and it sets where the ions near the interface end up, and so the interface's dipole. Melting eight pairs again in r²SCAN moved their mean barriers by up to 0.7 eV, and the standard errors leave that out.", "A stack has a gap if r²SCAN gives it over 0.3 eV at its one k-point. The others are averaged in, and the mean is unsound if they are the majority.", "By our own rule, a cell is partly crystallised if its cations' strongest Bragg peak is over half a perfect crystal's. Glassy ones have 0.15 to 0.4 of it, and some lie between.", "The hybrid's gaps of these glasses can miss those of real films by about 2 eV either way. Silica's is 9.9 eV against a measured 8.9 (Afanas'ev and Stesmans, 2000)."], "this_stack": {"electron_barrier_ev": 2.793, "hole_barrier_ev": 2.78, "r2scan_gap_at_one_k_point_ev": 1.249}, "mean_of_all_stacks": {"electron_barrier_ev": 3.266, "hole_barrier_ev": 2.305, "percent_with_a_gap": 100.0}, "partly_crystallised": false, "strongest_bragg_peak_of_the_cations": 0.25, "mean_atom_of_the_channel_faces": {"bonds_to_insulator_anions": 2.375, "bonds_to_insulator_cations": 0.25, "bonds_along_the_face": 0.0, "share_with_under_four_bonds": 0.062}, "largest_force_left_ev_angstrom": 0.08, "quench_ps": 13.8, "structure_from_learned_potential": {"lattice_angstrom": [[12.219, 0.0, 0.0], [0.0, 12.219, 0.0], [0.0, 0.0, 34.574]], "sites_fractional": [["In", 0.9848, 0.9451, 0.4605], ["In", 0.2912, 0.3066, 0.4469], ["In", 0.0233, 0.5413, 0.4413], ["In", 0.274, 0.7722, 0.4468], ["In", 0.4852, 0.0233, 0.4427], ["In", 0.7264, 0.2156, 0.4246], ["In", 0.5057, 0.531, 0.4396], ["In", 0.7398, 0.7548, 0.4421], ["As", 0.1287, 0.3859, 0.4031], ["As", 0.3688, 0.1508, 0.3987], ["As", 0.1248, 0.8817, 0.4046], ["As", 0.372, 0.6397, 0.3964], ["As", 0.6259, 0.3876, 0.3976], ["As", 0.8926, 0.1081, 0.4008], ["As", 0.6175, 0.8887, 0.3994], ["As", 0.8732, 0.6356, 0.3983], ["In", 0.0014, 0.2497, 0.3561], ["In", 0.2484, 0.0073, 0.3564], ["In", 0.0053, 0.7581, 0.355], ["In", 0.25, 0.5031, 0.354], ["In", 0.5027, 0.2555, 0.3525], ["In", 0.7526, 0.9999, 0.3545], ["In", 0.5065, 0.7589, 0.3536], ["In", 0.7567, 0.5051, 0.3529], ["As", 0.125, 0.125, 0.3092], ["As", 0.375, 0.375, 0.3092], ["As", 0.125, 0.625, 0.3092], ["As", 0.375, 0.875, 0.3092], ["As", 0.625, 0.125, 0.3092], ["As", 0.875, 0.375, 0.3092], ["As", 0.625, 0.625, 0.3092], ["As", 0.875, 0.875, 0.3092], ["In", 0.0, 0.0, 0.2651], ["In", 0.25, 0.25, 0.2651], ["In", 0.0, 0.5, 0.2651], ["In", 0.25, 0.75, 0.2651], ["In", 0.5, 0.0, 0.2651], ["In", 0.75, 0.25, 0.2651], ["In", 0.5, 0.5, 0.2651], ["In", 0.75, 0.75, 0.2651], ["As", 0.125, 0.375, 0.2209], ["As", 0.375, 0.125, 0.2209], ["As", 0.125, 0.875, 0.2209], ["As", 0.375, 0.625, 0.2209], ["As", 0.625, 0.375, 0.2209], ["As", 0.875, 0.125, 0.2209], ["As", 0.625, 0.875, 0.2209], ["As", 0.875, 0.625, 0.2209], ["In", 0.0, 0.25, 0.1767], ["In", 0.25, 0.0, 0.1767], ["In", 0.0, 0.75, 0.1767], ["In", 0.25, 0.5, 0.1767], ["In", 0.5, 0.25, 0.1767], ["In", 0.75, 0.0, 0.1767], ["In", 0.5, 0.75, 0.1767], ["In", 0.75, 0.5, 0.1767], ["As", 0.125, 0.125, 0.1325], ["As", 0.375, 0.375, 0.1325], ["As", 0.125, 0.625, 0.1325], ["As", 0.375, 0.875, 0.1325], ["As", 0.625, 0.125, 0.1325], ["As", 0.875, 0.375, 0.1325], ["As", 0.625, 0.625, 0.1325], ["As", 0.875, 0.875, 0.1325], ["In", 0.9976, 0.0022, 0.0881], ["In", 0.2473, 0.2542, 0.086], ["In", 0.0024, 0.4973, 0.0856], ["In", 0.2581, 0.741, 0.0905], ["In", 0.5082, 0.9946, 0.0887], ["In", 0.7409, 0.2591, 0.0893], ["In", 0.5057, 0.4928, 0.0857], ["In", 0.7556, 0.747, 0.0875], ["As", 0.1226, 0.3741, 0.0359], ["As", 0.3949, 0.1358, 0.046], ["As", 0.1353, 0.8733, 0.0492], ["As", 0.3864, 0.6311, 0.0439], ["As", 0.6394, 0.3809, 0.0393], ["As", 0.8639, 0.1305, 0.0469], ["As", 0.632, 0.8701, 0.0423], ["As", 0.885, 0.6307, 0.0402], ["In", 0.9671, 0.2543, 0.9967], ["In", 0.2985, 0.9718, 0.0155], ["In", 0.0396, 0.7391, 0.0005], ["In", 0.2488, 0.5253, 0.9998], ["In", 0.5325, 0.2306, 0.9954], ["In", 0.7401, 0.0165, 0.0003], ["In", 0.5151, 0.7513, 0.9929], ["In", 0.7535, 0.5315, 0.9892], ["O", 0.8626, 0.3897, 0.9727], ["O", 0.0623, 0.248, 0.6661], ["Sc", 0.0519, 0.2141, 0.6043], ["Sc", 0.0191, 0.7671, 0.7702], ["O", 0.4467, 0.993, 0.8998], ["Ta", 0.6417, 0.9214, 0.5602], ["O", 0.2731, 0.7801, 0.5126], ["Sc", 0.2519, 0.8839, 0.791], ["O", 0.3277, 0.7489, 0.9051], ["O", 0.537, 0.4676, 0.5858], ["O", 0.4462, 0.6093, 0.5234], ["O", 0.5249, 0.2923, 0.5383], ["Sc", 0.866, 0.1328, 0.54], ["Sc", 0.6098, 0.9783, 0.925], ["O", 0.9078, 0.6535, 0.7478], ["O", 0.9999, 0.7334, 0.8928], ["O", 0.2332, 0.2393, 0.4976], ["O", 0.561, 0.6133, 0.7753], ["Sc", 0.7097, 0.5973, 0.902], ["Sc", 0.7227, 0.6273, 0.774], ["O", 0.9939, 0.5267, 0.8233], ["Ta", 0.4813, 0.9642, 0.7335], ["Ta", 0.1421, 0.3889, 0.6714], ["Ta", 0.549, 0.5947, 0.6209], ["O", 0.5848, 0.5933, 0.9775], ["O", 0.4123, 0.4132, 0.4724], ["O", 0.3258, 0.9254, 0.739], ["Sc", 0.4885, 0.74, 0.8937], ["O", 0.5644, 0.8216, 0.9361], ["O", 0.6059, 0.0755, 0.5652], ["O", 0.4413, 0.0903, 0.5062], ["Ta", 0.9862, 0.9788, 0.7196], ["O", 0.5264, 0.1392, 0.837], ["Sc", 0.3475, 0.2072, 0.5417], ["O", 0.5013, 0.492, 0.6605], ["Sc", 0.0411, 0.8695, 0.8591], ["O", 0.2379, 0.0147, 0.9592], ["Sc", 0.1798, 0.0807, 0.8609], ["O", 0.0667, 0.9273, 0.6752], ["O", 0.6964, 0.6135, 0.6209], ["Sc", 0.9593, 0.979, 0.6288], ["O", 0.7703, 0.745, 0.8791], ["O", 0.018, 0.8288, 0.5115], ["Ta", 0.4771, 0.9981, 0.8435], ["O", 0.0373, 0.0891, 0.9051], ["O", 0.8067, 0.2438, 0.6943], ["O", 0.8342, 0.8737, 0.4707], ["O", 0.3387, 0.7449, 0.8009], ["O", 0.8563, 0.1261, 0.8419], ["O", 0.2901, 0.7954, 0.6606], ["Ta", 0.0857, 0.004, 0.9472], ["O", 0.1815, 0.5379, 0.6853], ["Sc", 0.118, 0.4059, 0.8352], ["O", 0.8868, 0.2013, 0.9442], ["Sc", 0.1236, 0.7089, 0.516], ["O", 0.0798, 0.0144, 0.8259], ["O", 0.4836, 0.338, 0.9554], ["O", 0.1385, 0.6485, 0.4642], ["O", 0.3455, 0.8765, 0.5818], ["O", 0.9007, 0.6344, 0.5698], ["O", 0.3201, 0.0008, 0.8326], ["O", 0.3368, 0.57, 0.6133], ["Sc", 0.593, 0.1602, 0.5144], ["O", 0.1939, 0.6122, 0.5568], ["O", 0.1439, 0.6387, 0.9687], ["O", 0.0716, 0.4467, 0.6202], ["O", 0.9382, 0.5115, 0.4944], ["Ta", 0.8305, 0.5541, 0.5285], ["Sc", 0.8666, 0.8051, 0.9245], ["O", 0.9018, 0.86, 0.7337], ["Sc", 0.9195, 0.6537, 0.8528], ["O", 0.5468, 0.5919, 0.895], ["O", 0.1286, 0.2309, 0.8422], ["O", 0.6986, 0.6522, 0.7173], ["O", 0.0264, 0.4024, 0.7184], ["Sc", 0.9132, 0.5039, 0.6154], ["Sc", 0.8629, 0.832, 0.5285], ["O", 0.6655, 0.2757, 0.6118], ["O", 0.7766, 0.9783, 0.5386], ["O", 0.438, 0.1097, 0.7231], ["Sc", 0.2297, 0.9191, 0.6902], ["O", 0.2607, 0.3659, 0.6364], ["O", 0.7766, 0.9614, 0.9426], ["O", 0.7883, 0.5445, 0.8523], ["O", 0.7646, 0.8398, 0.662], ["Sc", 0.9833, 0.5145, 0.7613], ["Sc", 0.2459, 0.4947, 0.739], ["O", 0.5063, 0.7982, 0.7363], ["O", 0.8938, 0.639, 0.652], ["O", 0.3975, 0.1225, 0.5893], ["O", 0.5929, 0.9083, 0.6138], ["Sc", 0.3628, 0.938, 0.5205], ["O", 0.9915, 0.1184, 0.7507], ["Ta", 0.8414, 0.4103, 0.8258], ["Sc", 0.5177, 0.7659, 0.7935], ["Sc", 0.6883, 0.1679, 0.8469], ["Ta", 0.7904, 0.2249, 0.6405], ["O", 0.1973, 0.2053, 0.5773], ["O", 0.7247, 0.206, 0.901], ["O", 0.3667, 0.5871, 0.7218], ["O", 0.8263, 0.4399, 0.5683], ["O", 0.7246, 0.3173, 0.8262], ["O", 0.5065, 0.9552, 0.7886], ["O", 0.8057, 0.6555, 0.946], ["Sc", 0.3173, 0.6344, 0.668], ["O", 0.0841, 0.0511, 0.6059], ["O", 0.6918, 0.7729, 0.8003], ["O", 0.6027, 0.0861, 0.971], ["Sc", 0.9581, 0.2483, 0.7119], ["O", 0.1872, 0.5507, 0.8659], ["Sc", 0.2514, 0.0449, 0.5971], ["Ta", 0.8085, 0.3284, 0.9234], ["O", 0.9938, 0.2288, 0.5515], ["O", 0.9205, 0.7887, 0.819], ["O", 0.9072, 0.8641, 0.5938], ["Sc", 0.2264, 0.6231, 0.9164], ["Sc", 0.5429, 0.1509, 0.6132], ["O", 0.6446, 0.9763, 0.721], ["O", 0.3775, 0.859, 0.9797], ["O", 0.4935, 0.9342, 0.6742], ["O", 0.121, 0.6243, 0.7629], ["Sc", 0.2153, 0.6364, 0.8139], ["O", 0.2389, 0.036, 0.5369], ["O", 0.2169, 0.46, 0.7955], ["Sc", 0.3439, 0.1922, 0.6863], ["Sc", 0.9936, 0.1612, 0.8122], ["O", 0.3352, 0.384, 0.5623], ["Sc", 0.3435, 0.6953, 0.5584], ["O", 0.8763, 0.3466, 0.6322], ["Sc", 0.4236, 0.3906, 0.6243], ["Sc", 0.8352, 0.7164, 0.6993], ["O", 0.8165, 0.4809, 0.7775], ["O", 0.3347, 0.5319, 0.9455], ["O", 0.6974, 0.4423, 0.9279], ["O", 0.4971, 0.7109, 0.587], ["O", 0.7161, 0.7819, 0.5644], ["O", 0.4862, 0.6982, 0.6611], ["Sc", 0.8171, 0.7385, 0.6112], ["O", 0.9, 0.0477, 0.6817], ["O", 0.4567, 0.2483, 0.6508], ["O", 0.6747, 0.0906, 0.6489], ["Sc", 0.5004, 0.4876, 0.9423], ["O", 0.9821, 0.0726, 0.501], ["O", 0.6718, 0.5116, 0.5248], ["O", 0.9667, 0.3292, 0.803], ["Sc", 0.6787, 0.3654, 0.5597], ["O", 0.5425, 0.8639, 0.5248], ["O", 0.7435, 0.2366, 0.5285], ["O", 0.623, 0.1269, 0.459], ["O", 0.1141, 0.8998, 0.748], ["O", 0.6608, 0.9938, 0.866], ["Sc", 0.7651, 0.8624, 0.8406], ["O", 0.5981, 0.6617, 0.4637], ["O", 0.1721, 0.9321, 0.8964], ["O", 0.0027, 0.8721, 0.959], ["Sc", 0.8632, 0.08, 0.9007], ["Sc", 0.4376, 0.8345, 0.6277], ["O", 0.8945, 0.9248, 0.8803], ["O", 0.513, 0.8351, 0.8488], ["Sc", 0.1191, 0.1479, 0.5237], ["Ta", 0.6536, 0.9492, 0.6683], ["O", 0.2486, 0.3364, 0.7103], ["O", 0.8763, 0.129, 0.6076], ["O", 0.8957, 0.3727, 0.8821], ["Sc", 0.5981, 0.6802, 0.5205], ["O", 0.1339, 0.7845, 0.8176], ["Sc", 0.3243, 0.9049, 0.9259], ["O", 0.3724, 0.9081, 0.4631], ["O", 0.2734, 0.0576, 0.6621], ["Sc", 0.2171, 0.4775, 0.588], ["Sc", 0.4523, 0.4452, 0.5291], ["O", 0.0525, 0.0998, 0.9857], ["Sc", 0.5278, 0.6432, 0.7182], ["O", 0.7813, 0.689, 0.5046]]}, "structure_after_r2scan": {"lattice_angstrom": [[12.219, 0.0, 0.0], [0.0, 12.219, 0.0], [0.0, 0.0, 34.574]], "sites_fractional": [["In", 0.9825, 0.9315, 0.4618], ["In", 0.2881, 0.3002, 0.4473], ["In", 0.0206, 0.5363, 0.4406], ["In", 0.2709, 0.7626, 0.4472], ["In", 0.4795, 0.0166, 0.4428], ["In", 0.7275, 0.2147, 0.4258], ["In", 0.5014, 0.526, 0.4398], ["In", 0.7358, 0.7474, 0.4432], ["As", 0.1266, 0.3808, 0.4029], ["As", 0.3662, 0.1469, 0.3985], ["As", 0.1228, 0.8763, 0.4053], ["As", 0.3704, 0.6355, 0.396], ["As", 0.6253, 0.3853, 0.3987], ["As", 0.892, 0.1063, 0.4015], ["As", 0.6166, 0.8847, 0.4004], ["As", 0.8714, 0.6333, 0.3982], ["In", 0.9982, 0.2471, 0.3562], ["In", 0.2457, 0.0045, 0.357], ["In", 0.0035, 0.756, 0.3553], ["In", 0.2474, 0.4998, 0.3545], ["In", 0.5015, 0.2538, 0.3533], ["In", 0.7509, 0.9988, 0.3553], ["In", 0.5052, 0.757, 0.3541], ["In", 0.7545, 0.5028, 0.3532], ["As", 0.125, 0.125, 0.3092], ["As", 0.375, 0.375, 0.3092], ["As", 0.125, 0.625, 0.3092], ["As", 0.375, 0.875, 0.3092], ["As", 0.625, 0.125, 0.3092], ["As", 0.875, 0.375, 0.3092], ["As", 0.625, 0.625, 0.3092], ["As", 0.875, 0.875, 0.3092], ["In", 0.0, 0.0, 0.2651], ["In", 0.25, 0.25, 0.2651], ["In", 0.0, 0.5, 0.2651], ["In", 0.25, 0.75, 0.2651], ["In", 0.5, 0.0, 0.2651], ["In", 0.75, 0.25, 0.2651], ["In", 0.5, 0.5, 0.2651], ["In", 0.75, 0.75, 0.2651], ["As", 0.125, 0.375, 0.2209], ["As", 0.375, 0.125, 0.2209], ["As", 0.125, 0.875, 0.2209], ["As", 0.375, 0.625, 0.2209], ["As", 0.625, 0.375, 0.2209], ["As", 0.875, 0.125, 0.2209], ["As", 0.625, 0.875, 0.2209], ["As", 0.875, 0.625, 0.2209], ["In", 0.0, 0.25, 0.1767], ["In", 0.25, 0.0, 0.1767], ["In", 0.0, 0.75, 0.1767], ["In", 0.25, 0.5, 0.1767], ["In", 0.5, 0.25, 0.1767], ["In", 0.75, 0.0, 0.1767], ["In", 0.5, 0.75, 0.1767], ["In", 0.75, 0.5, 0.1767], ["As", 0.125, 0.125, 0.1325], ["As", 0.375, 0.375, 0.1325], ["As", 0.125, 0.625, 0.1325], ["As", 0.375, 0.875, 0.1325], ["As", 0.625, 0.125, 0.1325], ["As", 0.875, 0.375, 0.1325], ["As", 0.625, 0.625, 0.1325], ["As", 0.875, 0.875, 0.1325], ["In", 0.0004, 0.9985, 0.0878], ["In", 0.2476, 0.2514, 0.0855], ["In", 0.0038, 0.4937, 0.0849], ["In", 0.259, 0.7396, 0.09], ["In", 0.51, 0.9916, 0.0881], ["In", 0.7451, 0.254, 0.0884], ["In", 0.5082, 0.4892, 0.0852], ["In", 0.7578, 0.7436, 0.0869], ["As", 0.1172, 0.3627, 0.0346], ["As", 0.3903, 0.1257, 0.0447], ["As", 0.1324, 0.8661, 0.0474], ["As", 0.3843, 0.6237, 0.0434], ["As", 0.6366, 0.3694, 0.0377], ["As", 0.8608, 0.1173, 0.0458], ["As", 0.629, 0.8604, 0.0412], ["As", 0.8804, 0.6205, 0.0387], ["In", 0.9574, 0.2379, 0.9938], ["In", 0.296, 0.961, 0.0127], ["In", 0.0367, 0.7276, 0.0001], ["In", 0.2454, 0.5141, 0.0006], ["In", 0.5283, 0.2138, 0.994], ["In", 0.7384, 0.0029, 0.9976], ["In", 0.5128, 0.7356, 0.9921], ["In", 0.7496, 0.5117, 0.9873], ["O", 0.8581, 0.3694, 0.9672], ["O", 0.051, 0.2337, 0.6681], ["Sc", 0.0526, 0.2008, 0.6047], ["Sc", 0.0108, 0.7411, 0.7684], ["O", 0.4394, 0.9651, 0.8989], ["Ta", 0.6406, 0.9146, 0.5613], ["O", 0.2717, 0.7704, 0.514], ["Sc", 0.2422, 0.8628, 0.7895], ["O", 0.3212, 0.7259, 0.905], ["O", 0.5303, 0.4516, 0.5863], ["O", 0.444, 0.6017, 0.5251], ["O", 0.522, 0.2855, 0.535], ["Sc", 0.8637, 0.1238, 0.5378], ["Sc", 0.6023, 0.9577, 0.9239], ["O", 0.9, 0.6262, 0.7473], ["O", 0.9913, 0.7044, 0.8911], ["O", 0.2316, 0.2281, 0.4973], ["O", 0.5491, 0.5872, 0.7749], ["Sc", 0.7023, 0.5661, 0.898], ["Sc", 0.7114, 0.5968, 0.7744], ["O", 0.9875, 0.4817, 0.8223], ["Ta", 0.4786, 0.9385, 0.7329], ["Ta", 0.1382, 0.3694, 0.6701], ["Ta", 0.5407, 0.5793, 0.6207], ["O", 0.5778, 0.5736, 0.976], ["O", 0.4061, 0.4103, 0.4718], ["O", 0.3192, 0.9071, 0.7385], ["Sc", 0.4834, 0.7182, 0.8946], ["O", 0.5648, 0.7997, 0.9356], ["O", 0.6031, 0.0684, 0.5629], ["O", 0.4391, 0.0798, 0.5046], ["Ta", 0.9669, 0.9501, 0.717], ["O", 0.5152, 0.1116, 0.8365], ["Sc", 0.3453, 0.1958, 0.5418], ["O", 0.4965, 0.4753, 0.6612], ["Sc", 0.0328, 0.8412, 0.8578], ["O", 0.229, 0.9964, 0.9567], ["Sc", 0.1662, 0.0575, 0.8588], ["O", 0.0565, 0.9282, 0.6731], ["O", 0.6882, 0.5948, 0.619], ["Sc", 0.9511, 0.9676, 0.6266], ["O", 0.7662, 0.7132, 0.8764], ["O", 0.014, 0.8155, 0.512], ["Ta", 0.4672, 0.9702, 0.8425], ["O", 0.0249, 0.0649, 0.9019], ["O", 0.816, 0.2163, 0.6967], ["O", 0.8295, 0.8663, 0.472], ["O", 0.3302, 0.7251, 0.7988], ["O", 0.8444, 0.0938, 0.8389], ["O", 0.2859, 0.7844, 0.6611], ["Ta", 0.0767, 0.9852, 0.9451], ["O", 0.1752, 0.5202, 0.6825], ["Sc", 0.1249, 0.3879, 0.8366], ["O", 0.8685, 0.1741, 0.9433], ["Sc", 0.1236, 0.6979, 0.5167], ["O", 0.0704, 0.9871, 0.8234], ["O", 0.476, 0.3171, 0.9534], ["O", 0.1377, 0.6403, 0.4641], ["O", 0.3447, 0.8674, 0.5839], ["O", 0.893, 0.6219, 0.5685], ["O", 0.3101, 0.9753, 0.8314], ["O", 0.3348, 0.5611, 0.6125], ["Sc", 0.5896, 0.1532, 0.5123], ["O", 0.1909, 0.5988, 0.557], ["O", 0.1414, 0.6263, 0.9686], ["O", 0.0654, 0.4179, 0.6182], ["O", 0.931, 0.5003, 0.492], ["Ta", 0.8252, 0.5405, 0.5273], ["Sc", 0.8586, 0.7762, 0.9223], ["O", 0.8923, 0.8263, 0.7331], ["Sc", 0.9122, 0.6215, 0.8511], ["O", 0.5392, 0.5691, 0.8934], ["O", 0.1127, 0.2083, 0.839], ["O", 0.6884, 0.618, 0.7174], ["O", 0.0354, 0.3906, 0.7195], ["Sc", 0.908, 0.4873, 0.6141], ["Sc", 0.8592, 0.8175, 0.5295], ["O", 0.6576, 0.2567, 0.6109], ["O", 0.7793, 0.9678, 0.5415], ["O", 0.4371, 0.0857, 0.7243], ["Sc", 0.2195, 0.9047, 0.6908], ["O", 0.2595, 0.3533, 0.6354], ["O", 0.7703, 0.9392, 0.9403], ["O", 0.78, 0.5134, 0.8473], ["O", 0.744, 0.8016, 0.6623], ["Sc", 0.9769, 0.4911, 0.7611], ["Sc", 0.235, 0.474, 0.7377], ["O", 0.497, 0.7735, 0.7354], ["O", 0.8884, 0.6195, 0.6507], ["O", 0.3965, 0.1085, 0.5885], ["O", 0.5965, 0.9124, 0.6147], ["Sc", 0.3637, 0.9267, 0.5209], ["O", 0.9775, 0.0853, 0.747], ["Ta", 0.8312, 0.3736, 0.8208], ["Sc", 0.5096, 0.7406, 0.7927], ["Sc", 0.6777, 0.138, 0.8436], ["Ta", 0.7835, 0.2158, 0.6433], ["O", 0.1962, 0.1922, 0.5769], ["O", 0.7141, 0.1766, 0.8975], ["O", 0.3553, 0.5674, 0.721], ["O", 0.825, 0.4232, 0.566], ["O", 0.7098, 0.2877, 0.8217], ["O", 0.5025, 0.9282, 0.7885], ["O", 0.7985, 0.6244, 0.9423], ["Sc", 0.3086, 0.6217, 0.6677], ["O", 0.0807, 0.0366, 0.604], ["O", 0.6833, 0.7452, 0.7989], ["O", 0.599, 0.0697, 0.9692], ["Sc", 0.9566, 0.24, 0.7205], ["O", 0.1823, 0.5281, 0.8652], ["Sc", 0.2508, 0.0287, 0.5969], ["Ta", 0.7967, 0.3005, 0.9198], ["O", 0.9904, 0.2144, 0.5526], ["O", 0.9139, 0.7564, 0.8179], ["O", 0.8999, 0.8477, 0.5949], ["Sc", 0.2207, 0.6017, 0.9168], ["Sc", 0.5432, 0.1236, 0.6147], ["O", 0.6474, 0.9538, 0.7249], ["O", 0.3746, 0.8455, 0.9778], ["O", 0.5062, 0.9184, 0.6756], ["O", 0.1137, 0.6005, 0.7627], ["Sc", 0.2125, 0.6161, 0.8126], ["O", 0.2387, 0.0242, 0.5365], ["O", 0.2157, 0.4403, 0.795], ["Sc", 0.3442, 0.1705, 0.6884], ["Sc", 0.9798, 0.1304, 0.8095], ["O", 0.3313, 0.3712, 0.5613], ["Sc", 0.3401, 0.6849, 0.5607], ["O", 0.849, 0.3511, 0.6376], ["Sc", 0.4243, 0.3681, 0.6259], ["Sc", 0.823, 0.6858, 0.699], ["O", 0.808, 0.4537, 0.7746], ["O", 0.3284, 0.5115, 0.9456], ["O", 0.6863, 0.4124, 0.9239], ["O", 0.4952, 0.703, 0.5888], ["O", 0.7098, 0.7703, 0.564], ["O", 0.4779, 0.6808, 0.6615], ["Sc", 0.8074, 0.7206, 0.6115], ["O", 0.8534, 0.9821, 0.6796], ["O", 0.4539, 0.2255, 0.6517], ["O", 0.6736, 0.0844, 0.6529], ["Sc", 0.494, 0.4675, 0.9414], ["O", 0.9807, 0.0624, 0.5005], ["O", 0.6663, 0.5016, 0.5253], ["O", 0.9368, 0.2847, 0.7885], ["Sc", 0.6737, 0.3516, 0.5602], ["O", 0.5399, 0.8576, 0.5259], ["O", 0.7405, 0.2264, 0.5265], ["O", 0.6192, 0.1221, 0.4565], ["O", 0.1013, 0.8734, 0.744], ["O", 0.653, 0.965, 0.8645], ["Sc", 0.7575, 0.8338, 0.8389], ["O", 0.5929, 0.6558, 0.4642], ["O", 0.1606, 0.91, 0.8946], ["O", 0.9944, 0.8531, 0.9566], ["Sc", 0.8507, 0.0516, 0.8986], ["Sc", 0.4398, 0.8235, 0.6302], ["O", 0.8848, 0.8956, 0.878], ["O", 0.503, 0.807, 0.8483], ["Sc", 0.1182, 0.136, 0.5241], ["Ta", 0.6718, 0.9379, 0.6726], ["O", 0.2463, 0.3154, 0.7084], ["O", 0.8773, 0.1264, 0.6126], ["O", 0.8831, 0.3359, 0.8768], ["Sc", 0.5955, 0.6728, 0.5215], ["O", 0.1263, 0.7605, 0.8159], ["Sc", 0.3136, 0.8828, 0.9244], ["O", 0.3693, 0.8976, 0.463], ["O", 0.2724, 0.0395, 0.6621], ["Sc", 0.2158, 0.4619, 0.5878], ["Sc", 0.4481, 0.4366, 0.529], ["O", 0.0444, 0.0866, 0.9817], ["Sc", 0.5187, 0.6155, 0.7174], ["O", 0.7772, 0.6777, 0.5038]]}, "definitions": "The barrier for holes is the channel's valence edge less the insulator's, and that for electrons is the insulator's conduction edge less the channel's. By our own rule, the glass's valence edge passes over one filled level for every 20 anions, which in oxides usually puts it 0.2 to 0.7 eV under the highest, and with nitrogen can put it further. Its conduction edge passes over up to as many empty levels that are spread over fewer than ten atoms.", "run_times": ["r²SCAN and HSE06 on the channel's crystal in our DFT code (8 atoms): 52 s on 16 vCPUs (AMD EPYC).", "melt, quench and vibrations of the glass with PET-MAD, 5 runs (108 atoms): 968 to 1,028 s each on 4 vCPUs (Intel Xeon).", "r²SCAN relaxation of the glass in our DFT code, 5 runs (108 atoms): 245 to 744 s each on 16 vCPUs (AMD EPYC).", "levels of the glass in our DFT code, once with HSE06 and twice with dielectric-dependent PBE0, 5 runs (108 atoms): 273 to 630 s each on 16 vCPUs (AMD EPYC, Intel Xeon).", "melt and quench of the insulator on the channel with PET-MAD, 10 runs (262 atoms): 671 to 1,793 s each on 16 vCPUs (AMD EPYC, Intel Xeon).", "r²SCAN relaxation of the stack in our DFT code, 10 runs (262 atoms): 370 to 686 s each on 16 vCPUs (AMD EPYC, Intel Xeon).", "melt, quench and vibrations of the glass with PET-MAD, with no result as it passed its time limit: 14,404 s on 4 vCPUs (Intel Xeon)."]}